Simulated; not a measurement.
{"formula": "Ta5S8", "space_group": "P6_3/mmc", "property": "surface energy and work function", "of": {"face": "(0 0 0 1)", "terminations": ["Ta, with 4 S at 1.56 Å beneath it as cut", "4 S, with 4 Ta at 1.58 Å beneath it as cut"]}, "method": {"name": "r²SCAN on a slab", "program": "dft", "known_error": "In our r²SCAN tests on four faces of Fe and Ni, work functions were 0.25 to 1.0 eV too low, and Fe's mean surface energy matched measurement; other magnets' are untested."}, "notes": ["The slab was started in the crystal's magnetic order, and no other was tried at the face.", "The surface stress is rough: in our test on one face of a metal, it went from 0.8 to 1.9 N/m with the mesh and the thickness.", "The moments are sizes, for each element's outermost atoms, however deep those lie. Each is within a sphere whose radius is about 0.4 of its atom's shortest bond, so a change in that bond at the face changes the value by that alone.", "The cut breaks 7.9 Ta–S (2.48 Å) and 2.6 Ta–Ta (3.15 Å) bonds per nm², for the two new faces together.", "The slab's two sides differ, so its energy and stress are their means, and any pair of numbers is in the order of the terminations.", "The slab is bare and stoichiometric. A learned potential (PET-OMat) chose its cut and starting positions, from which r²SCAN relaxed it, with its middle held. A reconstruction may have been missed, and no other thickness was tried.", "The values leave out spin–orbit coupling.", "The remaining notes are on the crystal's structure and ground state.", "The magnetic orders were compared without spin–orbit coupling, which is strong on Ta, and can change which is lowest.", "r²SCAN can give a metal moments that are too large, or that the real one lacks, and can choose the wrong order."], "caution": "The crystal's structure or ground state is in some doubt; see the notes after the results.", "structure": {"cell": {"a": 6.633, "c": 12.581}, "sites": [["Ta", "2a", 0, 0, 0], ["Ta", "2b", 0, 0, 0.25], ["Ta", "6h", 0.4948, 0.9896, 0.25], ["S", "4f", "1/3", "2/3", 0.1233], ["S", "12k", 0.1671, 0.3342, 0.6247]], "relaxed_in": "r²SCAN", "starting_structure": "a guess, made by putting other elements into another crystal's structure, and relaxing or resizing it with learned potentials", "slab": {"atoms": 26, "thickness_A": 12.6, "surface_cell": {"a": 6.63, "b": 6.63, "gamma": 120.0}}}, "values": {"mean_surface_energy_J_per_m2": 1.07, "work_function_eV": [4.04, 5.95], "mean_tensile_surface_stress_averaged_over_directions_N_per_m": -0.4, "outer_atoms_move_out_from_slab_middle_A": [{"Ta": -0.13}, {"S": -0.03}], "moment_within_spheres_of_topmost_atoms_μB": [{"Ta": 1.15}, {"Ta": 0.01}], "their_moment_within_spheres_in_the_crystal_μB": [{"Ta": 0.69}, {"Ta": 0.01}]}, "ground_state": {"method": "r²SCAN", "program": "dft", "energy_above_hull_meV_per_atom": 0, "magnetic_order": "ferromagnetic"}, "notes_on_the_results": {"notes": ["Another cut of this face gives 1.0 J/m².", "The remaining notes are on the crystal's structure and ground state.", "Only estimates put some other structures of this formula higher, so one may still be lower. They rest partly on a stored DFT result in the DFT code's r²SCAN+rVV10, shifted by a fit to the scale of the DFT code's r²SCAN, and partly on a structure that a learned potential relaxed, and DFT didn't."]}, "run_times": {"this_property": ["The learned potential PET-OMat, first guess at the structure, which DFT may not use (26 atoms): 12 s on 4 vCPUs (AMD EPYC).", "The learned potential PET-OMat, screening and relaxations of candidate slabs, 4 runs: from 48 s (at most 96 atoms, 1 face) to 5.2 min (at most 161 atoms, 9 faces) on 16 vCPUs (Intel Xeon), summing to 8.5 min.", "r²SCAN relaxation in a fixed cell, 6 runs (spin-polarised, cell with vacuum): from 37 s (26 atoms, 36 k-points, 5 steps) to 11 min (52 atoms, 18 k-points, 9 steps) on 16 vCPUs, summing to 26 min.", "r²SCAN single point, 9 runs (spin-polarised): from 53 s (26 atoms, 81 k-points, cell with vacuum) to 3.9 min (52 atoms, 270 k-points) on 16 vCPUs, summing to 23 min.", "Together these used 15 vCPU-hours.", "These runs were for 5 cuts of its faces together."]}}